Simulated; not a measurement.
{"formula": "SrAgFe2Cl8", "space_group": "C2/m", "property": "electric field gradients and quadrupole couplings", "method": {"name": "r²SCAN+U+rVV10 (U = 2.5 eV on Fe)", "program": "dft", "known_error": "In our tests on 74 crystals, none a known magnet or with a U, 83 quadrupole couplings lay typically 10% from the measured ones, but small ones can be far off, and in four salts with nearly degenerate d orbitals Fe's Mössbauer splittings were mostly 1.6 to 3 times too large."}, "notes": ["The gradients are for atoms at rest. Vzz is the tensor's principal value of largest size. A coupling is the size of eQVzz/h, for the isotope's tabulated quadrupole moment Q (Stone, IAEA, INDC(NDS)-0833, 2021). A site's number counts its element's sites in the structure's order.", "The gradients are those of the magnetic state, whose order, uneven filling of the orbitals or slight distortion can give a site a gradient or an asymmetry that the structure's symmetry forbids. Where it makes a site's atoms differ, the largest is given. An NQR line leaves out the hyperfine field of that order, which would split it.", "The remaining notes are on the crystal's structure and ground state.", "In our tests on five chlorides and bromides, the gap in r²SCAN with a U was up to 1.5 eV too narrow.", "r²SCAN+U+rVV10 can choose the wrong magnetic order, or give one to a crystal that really has none.", "With a U, an order of the d orbitals can distort a crystal far more than it really does."], "caution": "Some of these results are doubtful; see the notes after them.", "values": {"sites": {"Ag1": {"Vzz_1e21_V_per_m2": 4.5, "asymmetry": 0.42}, "Ag2": {"Vzz_1e21_V_per_m2": -11.3, "asymmetry": 0.26}, "Sr": {"Vzz_1e21_V_per_m2": -3.81, "asymmetry": 0.3, "isotope": "87Sr", "quadrupole_coupling_size_MHz": 28.1, "highest_NQR_line_MHz": 4.65}, "Fe1": {"Vzz_1e21_V_per_m2": -4.36, "asymmetry": 0.01}, "Fe2": {"Vzz_1e21_V_per_m2": 19.9, "asymmetry": 0.11}, "Cl1": {"Vzz_1e21_V_per_m2": 9.98, "asymmetry": 0.53, "Vzz_axis": "towards a neighbouring Fe", "isotope": "35Cl", "quadrupole_coupling_size_MHz": 19.7, "highest_NQR_line_MHz": 10.3}, "Cl2": {"Vzz_1e21_V_per_m2": 10.4, "asymmetry": 0.21, "Vzz_axis": "towards a neighbouring Fe", "isotope": "35Cl", "quadrupole_coupling_size_MHz": 20.6, "highest_NQR_line_MHz": 10.4}, "Cl3": {"Vzz_1e21_V_per_m2": 8.06, "asymmetry": 0.56, "Vzz_axis": "towards a neighbouring Fe", "isotope": "35Cl", "quadrupole_coupling_size_MHz": 15.9, "highest_NQR_line_MHz": 8.37}, "Cl4": {"Vzz_1e21_V_per_m2": 10.3, "asymmetry": 0.88, "Vzz_axis": "at 25° to its shortest bond (to Fe)", "isotope": "35Cl", "quadrupole_coupling_size_MHz": 20.3, "highest_NQR_line_MHz": 11.4}, "Cl5": {"Vzz_1e21_V_per_m2": 7.13, "asymmetry": 0.5, "Vzz_axis": "at 15° to its shortest bond (to Fe)", "isotope": "35Cl", "quadrupole_coupling_size_MHz": 14.1, "highest_NQR_line_MHz": 7.34}, "Cl6": {"Vzz_1e21_V_per_m2": 10.3, "asymmetry": 0.33, "Vzz_axis": "towards a neighbouring Fe", "isotope": "35Cl", "quadrupole_coupling_size_MHz": 20.2, "highest_NQR_line_MHz": 10.3}}}, "structure": {"cell": {"a": 19.36, "b": 7.481, "c": 10.397, "beta": 120.26}, "sites": [["Ag", "2a", 0, 0, 0], ["Ag", "2d", 0, 0.5, 0.5], ["Sr", "4i", 0.2405, 0, 0.2585], ["Fe", "4i", 0.123, 0, 0.7496], ["Fe", "4i", 0.3938, 0, 0.7669], ["Cl", "4i", 0.0092, 0, 0.7441], ["Cl", "4i", 0.2362, 0, 0.9677], ["Cl", "4i", 0.2686, 0, 0.5503], ["Cl", "4i", 0.496, 0, 0.2568], ["Cl", "8j", 0.1146, 0.2534, 0.1027], ["Cl", "8j", 0.1255, 0.2399, 0.6227]], "relaxed_in": "r²SCAN+U+rVV10 (U = 2.5 eV on Fe)", "starting_structure": "a calculated one from the Alexandria database"}, "ground_state": {"method": "r²SCAN+U+rVV10", "program": "dft", "energy_above_hull_meV_per_atom": 85, "magnetic_order": "antiferromagnetic"}, "notes_on_the_results": {"notes": ["By Löwdin's projections, Cl2's p orbital along the axis of Vzz holds 1.74 electrons, and the two across it 1.89 each on average; Cl4's p orbital along the axis of Vzz holds 1.77 electrons, and the two across it 1.92 each on average; Cl6's p orbital along the axis of Vzz holds 1.74 electrons, and the two across it 1.89 each on average. These counts move charge from anions to cations, so they compare only between sites with like neighbours, and to about 0.03 electron. In our tests an imbalance of under 0.2 electron followed the gradient poorly.", "Where the asymmetry is near 1, Vzz's sign and axis say little.", "The remaining notes are on the crystal's structure and ground state.", "The crystal's relaxation began in space group P-3m1 with 12 atoms in the primitive cell, and didn't keep that symmetry.", "Against the structure on which the magnetic orders were first compared, the lowest one's relaxation shifts atoms by up to 0.24 Å.", "The electrons with a U may settle in several states, and this is the lowest that a search found in this cell."]}, "run_times": {"this_property": ["r²SCAN+U+rVV10 single point with electric field gradients (24 atoms, 72 k-points, spin-polarised): 1.9 min on 16 vCPUs (Intel Xeon).", "r²SCAN+U+rVV10 single point (24 atoms, 72 k-points, spin-polarised): 1.8 min on 16 vCPUs (Intel Xeon).", "Together these used 61 vCPU-minutes."]}}